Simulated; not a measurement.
{"formula": "KNpO2(NO3)3", "space_group": "C2/c", "property": "phonon spectrum", "method": {"name": "harmonic phonons by finite displacements in r²SCAN", "program": "The DFT code for the forces and phonopy 4.13 for the interpolation, with our own scripts for the force constants and sums"}, "notes": ["The force constants are from frozen waves at 6 distinct wavevectors, on a superlattice that is at least 15 Å across.", "The LO–TO splitting is from Born charges and ε∞ found by perturbation theory with PBEsol+U, on the crystal as relaxed in PBEsol+U, with a U of 4 eV on Np, so the longitudinal modes and the highest frequency are less sure than the rest.", "The optical frequencies at Γ are without the shift of the longitudinal modes.", "The zone's boundary is listed only where a wave doubles the cell.", "The dispersion's lines are in the reciprocal axes of the conventional cell, and run from Γ up to the wave that doubles the primitive cell. A point with * is interpolated, which is least sure for the lowest branches, and can make a real mode imaginary. At ζ = 0 the longitudinal modes have their shift for that direction. Only the lowest and the highest modes are listed, and … stands for the rest.", "A negative frequency is an imaginary one.", "Wavevectors q are in the reciprocal axes of the conventional cell.", "The vibrations are calculated without spin–orbit coupling, which can shift them with such heavy atoms.", "We haven't tested the vibrations of any compound of Np, Pu, Am or Cm against measurement.", "The remaining notes are on the crystal's structure and ground state.", "A partly filled 5f shell has several states in r²SCAN, and a calculation can end in one that is up to 0.1 eV per atom above the lowest, with another gap and another ranking of the magnetic orders. An order of the 5f electrons can distort a crystal far more here than it really does: in our tests it strained a cubic one by 3.5%.", "The ground state's moments on neptunium are the spins alone, without the orbital moments that spin–orbit coupling brings. The real moments on neptunium, and their order, may be quite different, or they may vanish.", "r²SCAN puts the filled 5f levels of neptunium too high and the empty ones too low, so the real gap may be much wider than r²SCAN's, as it was by 1.5 to 2 eV in our tests of three dioxides.", "With spin–orbit coupling a gap in r²SCAN is usually too narrow, so it needn't be nearer the real one than the gap without.", "r²SCAN can choose the wrong magnetic order, or give one to a crystal that really has none."], "caution": "Some of these results are doubtful; see the notes after them.", "structure": {"cell": {"a": 13.431, "b": 9.708, "c": 7.799, "beta": 115.88}, "sites": [["K", "4c", 0.25, 0.25, 0], ["Np", "4e", 0, 0.2303, 0.25], ["N", "4e", 0, 0.527, 0.25], ["N", "8f", 0.1651, 0.0779, 0.5702], ["O", "4e", 0, 0.6517, 0.25], ["O", "8f", 0.0684, 0.4568, 0.3899], ["O", "8f", 0.0962, 0.2312, 0.1553], ["O", "8f", 0.0983, 0.0191, 0.4166], ["O", "8f", 0.1499, 0.2066, 0.5799], ["O", "8f", 0.238, 0.0155, 0.6981]], "relaxed_in": "r²SCAN", "starting_structure": "a calculated one from the Materials Project"}, "values": {"has_imaginary_modes": null, "most_imaginary_frequency_cm-1": null, "most_imaginary_at": null, "highest_frequency_cm-1": null, "optical_frequencies_at_gamma_cm-1": null, "highest_longitudinal_frequency_at_gamma_cm-1": null, "frequencies_at_zone_boundary_cm-1": null, "dispersion_cm-1": null, "density_of_states": null, "mean_frequency_cm-1": null, "zero_point_energy_meV_per_atom": null, "vibrational_entropy_J_per_K_mol_atoms": null, "isochoric_heat_capacity_J_per_K_mol_atoms": null}, "ground_state": {"method": "r²SCAN", "program": "dft", "energy_above_hull_meV_per_atom": 0, "magnetic_order": "ferromagnetic", "kind_of_order_is_decided_in_this_method": false}, "notes_on_the_results": {"notes": ["Harmonic force constants are symmetric, but those from this crystal's frozen waves depart from that by up to 5.2 eV/Å², where under 0.01 is usual. So the waves' forces are unsound, perhaps because the electrons didn't keep one state as the atoms moved, and they don't show whether the crystal would distort. None of the spectrum's numbers counts as a value.", "There are imaginary modes at 5 of the 6 wavevectors that were calculated. The lowest calculated mode is 374i cm⁻¹ at q = (1/2, 1/2, 0). It has 62% of its kinetic energy on O and 31% on K. K moves furthest.", "The sums over the modes don't count as values, since they need every mode to be real. With every imaginary mode, which is 7.2% of all, taken as a real one of the same size, the sums over the zone give a mean frequency of 513 cm⁻¹, a zero-point energy of 95.3 meV per atom, and at 298 K an entropy of 22.8 and a heat capacity of 16.2 J/(K·mol of atoms). The lowest gap in the spectrum runs from 305 to 647 cm⁻¹.", "The forces are those of its calculated ferromagnetic order at 0 K.", "The remaining notes are on the crystal's structure and ground state.", "The crystal's relaxation began in space group R-3c with 32 atoms in the primitive cell, and didn't keep that symmetry.", "The magnetic order is undecided, since the lowest states are too close to rank with confidence."], "on_the_method": {"known_error": "This calculation's forces are unsound, so the errors that the method had in our tests don't apply to it."}}, "run_times": {"this_property": ["r²SCAN single point, 229 runs (spin-polarised): from 55 s (32 atoms, 4×4×4 k-mesh) to 20 min (64 atoms, 32 k-points) on 16 vCPUs, summing to 33 h.", "r²SCAN single point, with its SCF unconverged, 2 runs (64 atoms, 32 k-points, spin-polarised): 19 to 25 min each on 16 vCPUs (AMD EPYC).", "PBEsol+U single point, 2 runs (32 atoms, 24 k-points, spin-polarised): 40 to 43 s each on 4 vCPUs (AMD EPYC).", "PBEsol+U single point (32 atoms, 80 k-points, spin-polarised): 37 s on 16 vCPUs (AMD EPYC).", "PBEsol+U search for the lowest filling of the orbitals (32 atoms, 9 k-points, spin-polarised, light settings): 2.0 min on 4 vCPUs (AMD EPYC).", "PBEsol+U relaxation (32 atoms, 24 k-points, spin-polarised, 8 steps): 1.9 min on 16 vCPUs (AMD EPYC).", "PBEsol+U single point with band energies, 2 runs (32 atoms, 80 k-points, spin-polarised): 40 s (bands at 39 k-points) and 66 s (bands at 71 k-points) on 16 vCPUs (AMD EPYC).", "PBEsol+U DFPT permittivity and Born charges with their ground state (32 atoms, 36 k-points, 4×4×4 k-mesh for the field's response in a reduced basis, spin-polarised): 6.9 min on 16 vCPUs (AMD EPYC).", "phonopy, phonon spectrum and thermal properties from given force constants (32 atoms): 10 s on 4 vCPUs (AMD EPYC).", "phonopy, phonon density of states from given force constants (32 atoms): 4 s on 4 vCPUs (AMD EPYC).", "phonopy, phonon dispersion from given force constants (32 atoms): 2 s on 4 vCPUs (AMD EPYC).", "Together these used 544 vCPU-hours."]}}